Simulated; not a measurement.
{"material": "amorphous SiO₂/largely crystalline HfO₂ with an oxide layer of 75% Sc and 25% La", "family": "dipole layers between amorphous silica and largely crystalline hafnia", "design": {"dopant": "La", "codopant": "Sc", "share": 75}, "added_cations_1e14_per_cm2": {"La": 1.81, "Sc": 5.44}, "method": "Learned potentials made this structure. NEP89 quenched the two films, and PET-MAD relaxed them, and then, with every mass set to 25 u, melted the middle of the stack at 5000 K, held it at 3200 K for 4.5 ps, cooled it to 1400 K in 9 ps and then to 100 K, and relaxed it. r²SCAN at 500 eV (PAW, Γ point, dipole correction) then relaxed it for up to 12 steps, towards 0.12 eV/Å. Atoms tagged 0 stayed where the potentials put them, and those tagged 2 moved as one body. The undoped stacks' and crystalline oxides' values were calculated beforehand in the DFT code, with the same PAW files. A threshold shift is the vacuum step of a blank, which is the same stack with a layer of HfO₂, less this stack's.", "check_against_measurements": "This method missed its check: for six elements, differences between mean shifts were 0.32 V off, where 0.25 was allowed and predicting no change gives 0.44. That supports a large change's direction, and not its size. The other quantities are unchecked. Measured with Sc alone, in other stacks: −0.05 V for a whole film of its oxide, with fixed charge taken out (Adachi et al., ECS Transactions 11(4), 157, 2007).", "limits": "There is no silicon channel, gate metal or fixed charge, and the layer was put at the interface by hand. The potentials have no explicit long-range electrostatics. PET-MAD's energies favour large dipoles more than r²SCAN's do, so it probably exaggerates differences between layers. The slab's free faces can set its gap. The melt's height is fixed by an assumed volume for each oxide, which the added thickness mostly repeats.", "note": "This is one small glass. Its step scatters from glass to glass by 0.6 to 1.2 V, depending on the layer, so only the mean of many is a prediction. A state's shares are as the DFT code divides it among the atoms, and another division would give other shares.", "zero_of_the_shifts": "The blank only adds HfO₂ to HfO₂, which should shift nothing, yet its vacuum step lies 0.26 ± 0.05 V from that of the stack with no layer, for an unknown cause. So the zero of these shifts is unsure by about that much, and those from the blank were mostly more negative than the measured ones.", "threshold_shift_of_all_cells_V": {"mean": -0.344, "standard_error": 0.061, "cells": 128, "mean_from_the_stack_with_no_layer": -0.079}, "r2SCAN": {"vacuum_step_hafnia_less_silica_eV": -1.378, "slab_gap_eV": 4.007, "highest_filled_state_shares": {"O": 0.94, "Si": 0.01, "Hf": 0.03, "La": 0.0, "Sc": 0.02}, "lowest_empty_state_shares": {"O": 0.39, "Si": 0.0, "Hf": 0.57, "La": 0.0, "Sc": 0.03}, "threshold_shift_V": 0.009, "largest_force_left_eV_per_angstrom": 0.102, "dopants": {"La": {"effective_coordination_number": 5.29, "oxygen_bond_angstrom": 2.445, "share_of_its_oxygens_on_Si": 0.45, "share_of_its_oxygens_on_Hf": 0.36}, "Sc": {"effective_coordination_number": 5.34, "oxygen_bond_angstrom": 2.099, "share_of_its_oxygens_on_Si": 0.43, "share_of_its_oxygens_on_Hf": 0.63}}, "Si_O_Si_bridges": 42, "oxygens_on_one_Si": 12, "O_O_bonds": 0}, "structure_from_the_learned_potentials": {"cell_angstrom": [10.5, 10.5, 29.0], "elements": "O O Si O O O O Si Si O O Si O O O Si O O Si Si Si O O Si O O O Si O O Si Si O O O O O Si Si O O O Si Si O O Si O O Si O O O O O O O O O Si O Si Si O O O O Si Si O O Si Hf O O O Hf Hf O O O Hf O Hf O Hf Hf O O Hf Hf O O O O Hf O O O O Hf Hf O Hf Hf O O O O O O O O O Hf Hf Hf Hf O O O O O Hf O O Hf O O O O Hf O O O Hf Hf O O O Hf O O O La O Sc O O O O Sc Sc La O O O O O O O Sc Sc Sc", "tags": "10001011101011000110110111110011001110110101000100010101111001010000100011221212111121222222212221121212211211221112122212211111111212221122122111111111111111111111", "positions_angstrom": [[0.004, 10.105, 10.979], [0.514, 7.755, 8.212], [7.578, 5.099, 6.251], [5.448, 2.96, 7.605], [9.886, 8.982, 15.529], [6.96, 9.418, 6.034], [8.349, 8.162, 10.831], [8.783, 5.107, 13.364], [3.286, 9.391, 10.096], [1.35, 4.02, 5.666], [1.937, 9.382, 15.947], [0.034, 3.964, 6.651], [7.998, 0.133, 11.168], [5.115, 4.336, 12.29], [3.249, 5.728, 5.897], [6.077, 6.374, 8.505], [7.47, 6.648, 5.677], [9.593, 6.209, 9.676], [9.412, 0.708, 10.46], [3.808, 7.034, 6.661], [4.696, 3.069, 11.282], [7.971, 3.72, 13.5], [5.039, 7.69, 5.832], [7.846, 9.187, 11.969], [1.118, 7.746, 11.618], [6.36, 8.831, 12.436], [5.82, 1.957, 10.589], [4.284, 5.559, 12.965], [6.71, 7.757, 7.938], [0.316, 5.029, 7.842], [5.335, 0.836, 9.431], [1.069, 9.349, 11.897], [4.504, 6.445, 8.035], [2.979, 3.756, 7.738], [9.491, 2.127, 11.168], [2.517, 9.977, 11.423], [8.373, 5.85, 12.001], [4.164, 3.02, 8.562], [8.278, 6.575, 10.558], [1.024, 9.694, 13.487], [4.05, 3.232, 5.414], [1.774, 5.905, 9.826], [5.555, 2.891, 5.999], [0.895, 8.758, 14.91], [9.461, 0.794, 8.845], [3.743, 1.508, 8.97], [9.966, 0.881, 7.315], [4.799, 9.93, 10.014], [0.534, 10.145, 7.003], [2.902, 4.169, 6.147], [2.411, 9.718, 8.742], [6.73, 6.26, 10.007], [6.595, 4.036, 5.487], [3.635, 2.182, 12.034], [0.008, 2.388, 7.039], [8.724, 9.146, 13.324], [4.723, 7.085, 12.789], [2.772, 5.709, 12.208], [3.409, 7.789, 10.393], [0.559, 6.25, 8.853], [9.084, 4.483, 6.085], [5.476, 8.254, 13.659], [1.488, 8.949, 7.656], [4.329, 3.895, 9.915], [8.576, 0.774, 6.505], [6.12, 1.372, 5.824], [6.996, 5.216, 7.786], [7.029, 0.372, 6.76], [2.316, 6.794, 11.051], [2.605, 8.134, 6.771], [6.599, 0.377, 8.384], [6.583, 7.89, 6.313], [7.208, 1.901, 17.91], [2.983, 5.688, 19.873], [6.645, 5.554, 23.578], [1.726, 0.306, 21.772], [4.399, 3.991, 19.385], [2.837, 9.053, 22.054], [4.213, 1.866, 15.39], [9.503, 3.804, 21.573], [5.796, 9.078, 19.686], [1.857, 5.74, 18.125], [8.188, 2.015, 19.907], [9.293, 3.823, 19.451], [4.203, 2.056, 23.542], [4.782, 6.467, 16.303], [0.251, 0.302, 23.159], [4.256, 0.307, 21.578], [9.452, 2.056, 23.533], [2.84, 2.056, 22.063], [8.087, 5.553, 22.05], [9.45, 5.558, 23.529], [6.647, 9.049, 23.578], [2.052, 3.366, 14.309], [1.394, 2.054, 23.586], [5.502, 0.3, 23.163], [4.254, 3.803, 21.579], [8.61, 9.0, 19.829], [7.252, 9.37, 15.99], [6.972, 3.801, 21.771], [4.627, 7.338, 19.466], [5.5, 7.301, 23.156], [3.917, 5.387, 14.556], [5.501, 3.802, 23.164], [8.089, 2.053, 22.056], [8.35, 5.571, 19.963], [3.171, 1.952, 19.988], [1.723, 3.804, 21.773], [5.516, 5.57, 19.658], [3.229, 9.031, 19.82], [9.501, 7.302, 21.567], [6.973, 0.302, 21.769], [0.853, 7.554, 18.551], [0.071, 5.206, 18.813], [1.831, 1.766, 18.374], [0.248, 3.804, 23.162], [7.134, 9.08, 18.105], [2.837, 5.555, 22.056], [1.393, 5.556, 23.58], [9.505, 0.307, 21.571], [8.558, 5.896, 14.763], [4.251, 7.301, 21.572], [6.646, 2.05, 23.582], [4.54, 0.323, 19.405], [1.175, 7.267, 14.46], [0.79, 10.416, 18.647], [9.645, 0.433, 19.537], [7.0, 0.687, 13.732], [4.727, 4.708, 17.098], [3.348, 7.204, 17.618], [3.242, 0.352, 17.919], [0.248, 7.303, 23.154], [0.187, 2.277, 19.448], [1.72, 7.304, 21.762], [4.203, 9.052, 23.528], [8.087, 9.052, 22.048], [8.555, 0.037, 14.863], [8.521, 7.518, 17.641], [6.971, 7.303, 21.761], [1.395, 9.05, 23.578], [9.534, 7.12, 19.317], [9.452, 9.054, 23.524], [4.202, 5.556, 23.534], [1.661, 5.159, 16.217], [2.646, 1.22, 13.789], [4.672, 9.472, 14.359], [8.145, 2.001, 12.642], [5.859, 0.215, 17.712], [9.65, 1.521, 14.115], [5.85, 7.485, 17.669], [1.317, 2.226, 16.528], [8.267, 7.598, 15.596], [1.608, 5.39, 14.136], [9.97, 3.284, 15.543], [7.444, 1.619, 15.976], [6.113, 7.298, 14.876], [5.543, 2.358, 19.027], [8.463, 0.279, 17.973], [8.517, 3.459, 17.654], [2.686, 3.714, 18.189], [10.358, 4.706, 13.504], [2.131, 9.081, 17.923], [5.678, 0.502, 15.391], [3.123, 3.532, 16.02]]}, "structure_after_r2SCAN": {"cell_angstrom": [10.5, 10.5, 29.0], "elements": "O O Si O O O O Si Si O O Si O O O Si O O Si Si Si O O Si O O O Si O O Si Si O O O O O Si Si O O O Si Si O O Si O O Si O O O O O O O O O Si O Si Si O O O O Si Si O O Si Hf O O O Hf Hf O O O Hf O Hf O Hf Hf O O Hf Hf O O O O Hf O O O O Hf Hf O Hf Hf O O O O O O O O O Hf Hf Hf Hf O O O O O Hf O O Hf O O O O Hf O O O Hf Hf O O O Hf O O O La O Sc O O O O Sc Sc La O O O O O O O Sc Sc Sc", "tags": "10001011101011000110110111110011001110110101000100010101111001010000100011221212111121222222212221121212211211221112122212211111111212221122122111111111111111111111", "positions_angstrom": [[0.117, 9.999, 10.834], [0.514, 7.755, 8.212], [7.578, 5.099, 6.251], [5.448, 2.96, 7.605], [10.046, 9.078, 15.485], [6.96, 9.418, 6.034], [8.419, 8.205, 10.795], [8.902, 5.137, 13.28], [3.343, 9.369, 10.047], [1.35, 4.02, 5.666], [2.109, 9.538, 15.734], [0.034, 3.964, 6.651], [8.172, 0.156, 11.213], [5.232, 4.299, 12.248], [3.249, 5.728, 5.897], [6.077, 6.374, 8.505], [7.47, 6.648, 5.677], [9.613, 6.197, 9.7], [9.56, 0.678, 10.442], [3.808, 7.034, 6.661], [4.759, 3.035, 11.26], [8.135, 3.729, 13.412], [5.039, 7.69, 5.832], [7.93, 9.202, 11.972], [1.228, 7.686, 11.584], [6.395, 8.896, 12.285], [5.868, 1.938, 10.546], [4.409, 5.552, 12.854], [6.71, 7.757, 7.938], [0.316, 5.029, 7.842], [5.344, 0.838, 9.41], [1.16, 9.295, 11.81], [4.504, 6.445, 8.035], [2.979, 3.756, 7.738], [9.751, 2.074, 11.172], [2.614, 9.928, 11.399], [8.34, 5.959, 12.026], [4.164, 3.02, 8.562], [8.289, 6.618, 10.548], [1.027, 9.696, 13.368], [4.05, 3.232, 5.414], [1.816, 5.882, 9.758], [5.555, 2.891, 5.999], [1.014, 8.826, 14.816], [9.461, 0.794, 8.845], [3.743, 1.508, 8.97], [9.966, 0.881, 7.315], [4.842, 9.914, 9.961], [0.534, 10.145, 7.003], [2.902, 4.169, 6.147], [2.411, 9.718, 8.742], [6.744, 6.285, 10.003], [6.595, 4.036, 5.487], [3.702, 2.143, 12.001], [0.008, 2.388, 7.039], [8.725, 9.017, 13.384], [4.826, 7.082, 12.663], [2.906, 5.678, 12.092], [3.485, 7.762, 10.29], [0.559, 6.25, 8.853], [9.084, 4.483, 6.085], [5.599, 8.245, 13.52], [1.488, 8.949, 7.656], [4.368, 3.887, 9.912], [8.576, 0.774, 6.505], [6.12, 1.372, 5.824], [6.996, 5.216, 7.786], [7.029, 0.372, 6.76], [2.414, 6.76, 10.955], [2.605, 8.134, 6.771], [6.599, 0.377, 8.384], [6.583, 7.89, 6.313], [7.405, 1.939, 17.733], [3.204, 5.71, 19.63], [6.888, 5.576, 23.338], [1.969, 0.328, 21.532], [4.613, 4.021, 19.14], [3.08, 9.075, 21.814], [4.334, 1.89, 15.204], [9.746, 3.827, 21.334], [6.014, 9.076, 19.496], [2.053, 5.77, 17.891], [8.418, 2.023, 19.675], [9.518, 3.852, 19.223], [4.446, 2.078, 23.303], [5.048, 6.471, 16.124], [0.494, 0.325, 22.92], [4.499, 0.329, 21.338], [9.695, 2.078, 23.294], [3.083, 2.078, 21.823], [8.33, 5.576, 21.811], [9.693, 5.581, 23.29], [6.89, 9.071, 23.339], [2.164, 3.451, 14.121], [1.637, 2.076, 23.347], [5.745, 0.322, 22.924], [4.497, 3.825, 21.339], [8.838, 9.038, 19.589], [7.353, 9.361, 15.85], [7.216, 3.824, 21.532], [4.845, 7.348, 19.25], [5.743, 7.323, 22.917], [4.035, 5.413, 14.446], [5.744, 3.824, 22.924], [8.332, 2.075, 21.816], [8.567, 5.594, 19.725], [3.389, 1.972, 19.749], [1.966, 3.826, 21.533], [5.734, 5.592, 19.454], [3.442, 9.044, 19.587], [9.744, 7.325, 21.327], [7.216, 0.324, 21.529], [1.066, 7.578, 18.289], [0.3, 5.239, 18.638], [2.066, 1.775, 18.124], [0.491, 3.826, 22.922], [7.356, 9.083, 17.916], [3.08, 5.578, 21.817], [1.636, 5.578, 23.341], [9.748, 0.33, 21.332], [8.778, 5.827, 14.748], [4.494, 7.323, 21.333], [6.889, 2.072, 23.343], [4.754, 0.333, 19.193], [1.298, 7.319, 14.437], [1.041, 10.431, 18.454], [9.873, 0.452, 19.277], [7.176, 0.651, 13.632], [4.957, 4.716, 16.917], [3.552, 7.212, 17.345], [3.487, 0.36, 17.684], [0.491, 7.325, 22.914], [0.404, 2.302, 19.156], [1.963, 7.326, 21.522], [4.446, 9.074, 23.289], [8.33, 9.075, 21.809], [8.68, 0.113, 14.884], [8.727, 7.538, 17.407], [7.214, 7.325, 21.522], [1.638, 9.073, 23.339], [9.746, 7.138, 19.059], [9.695, 9.076, 23.284], [4.444, 5.578, 23.294], [1.695, 5.118, 16.038], [2.61, 1.232, 13.756], [4.8, 9.4, 14.31], [8.342, 1.995, 12.594], [6.092, 0.245, 17.579], [9.825, 1.526, 14.063], [6.074, 7.486, 17.489], [1.555, 2.184, 16.267], [8.454, 7.658, 15.305], [1.718, 5.46, 13.968], [10.206, 3.404, 15.397], [7.507, 1.657, 15.805], [6.339, 7.262, 14.651], [5.767, 2.395, 18.855], [8.721, 0.318, 17.669], [8.731, 3.479, 17.437], [2.896, 3.732, 17.939], [10.495, 4.809, 13.258], [2.359, 9.099, 17.697], [5.779, 0.504, 15.24], [3.321, 3.581, 15.789]]}, "run_times": ["melt and quench of 2 cells with the learned potential PET-MAD, 64 runs (164 atoms): 1,986 to 5,424 s each on 4 vCPUs (AMD EPYC, Intel Xeon).", "r²SCAN relaxation, 128 runs (164 atoms): 110 to 802 s each on 16 vCPUs (AMD EPYC, Intel Xeon).", "HSE06 single point, 4 runs (164 atoms): 373 to 626 s each on 16 vCPUs (AMD EPYC, Intel Xeon)."]}